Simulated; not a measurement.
{"formula": "Li2(SH)(SeH)", "space_group": "Pm", "property": "spin–orbit splittings at the band edges", "method": {"name": "r²SCAN with spin–orbit coupling", "program": "dft", "known_error": "In our tests on 11 semiconductors with no atom heavier than tellurium, r²SCAN's split-off energies were typically 5% under the measured ones (in Carrier and Wei, arXiv:cond-mat/0403409), while its gaps are usually too narrow, and its spin splittings have had only one test against measurement (Sakano et al., arXiv:1205.3005)."}, "notes": ["The bands, and so the gap, were made self-consistent with spin–orbit coupling, with no atom moved.", "The remaining notes are on the crystal's structure and ground state.", "The gap in r²SCAN is typically 20 to 30% too narrow, by our tests."], "structure": {"cell": {"a": 3.978, "b": 6.238, "c": 4.124, "beta": 91.53}, "sites": [["Li", "2c", 0, 0.2576, 0], ["H", "1a", 0.3918, 0, 0.5275], ["H", "1b", 0.5144, 0.5, 0.3539], ["Se", "1a", 0.0237, 0, 0.5021], ["S", "1b", 0.5021, 0.5, 0.0278]], "relaxed_in": "r²SCAN", "starting_structure": "a calculated one from the Open Quantum Materials Database"}, "values": {"r²SCAN_gap_without_the_coupling_eV": 3.5, "r²SCAN_gap_with_the_coupling_eV": 3.48, "valence_top_at": "Γ", "conduction_bottom_at": "Γ", "valence_spin_splitting_meV": 0, "valence_spin_splitting_coefficient_α_eV_Å": "under 0.05", "conduction_spin_splitting_meV": 0, "conduction_spin_splitting_coefficient_α_eV_Å": 0.08}, "ground_state": {"method": "r²SCAN", "program": "dft", "energy_above_hull_meV_per_atom": 2, "magnetic_order": "none"}, "notes_on_the_results": {"notes": ["Without the coupling, neither edge is a threefold level that lies clear of the other bands, so no split-off energy is given.", "Spins at the valence edge: the band's two branches lie within 1 meV of each other. Near Γ they have no splitting that is linear in k, or one with a coefficient under 0.05 eV Å. The fit gives about 0.028, which is too small to be resolved here.", "Spins at the conduction edge: the band's two branches lie within 1 meV of each other. Near Γ they part by 2αk, with a linear coefficient α of 0.08 eV Å along [0 1 0], 0.06 along [2 0 −3], and next to nothing at right angles to both. The spins circle round the point at right angles to k, in Rashba's pattern. Their component along any one axis makes up at most 70% of their squared length, with each direction of k weighted by its splitting squared. Rashba's pattern makes up 93% of the spins' squared length, with the same weights."]}, "run_times": {"this_property": ["r²SCAN+SOC single point with band energies (6 atoms, 90 k-points, with a search for the band edges over many further k-points): 6 s on 16 vCPUs (AMD EPYC)."]}}